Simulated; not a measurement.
{"formula": "Zn2SnTe4", "space_group": "P-42m", "property": "Seebeck coefficient against doping and temperature", "of": {"carriers": "holes"}, "method": {"name": "Boltzmann equation at a constant relaxation time, on r²SCAN's bands with spin–orbit coupling and without rVV10", "program": "The DFT code and BoltzTraP2 26.3.1", "known_error": "In our tests on six undoped semimetals at 300 K, it had the wrong sign in four, and missed the measured coefficients by 9 to 177 μV/K. In later tests with the DFT code on ScAs and WSi₂, whose bands overlap by over 1 eV, it had the right signs, and missed their small coefficients by up to 7 μV/K. In our tests on 18 doped crystals with gaps under 1 eV in r²SCAN, it missed 76 measured coefficients by 24 μV/K in the median, and nine in ten by under 100."}, "notes": ["BoltzTraP2 interpolated the bands from 247 k-points that symmetry leaves distinct, and misses further points near the edges by about 2 meV.", "The undoped values hang on the gap, and the coefficient above all on the assumption that electrons and holes have the same relaxation time.", "Each mass is that of one parabolic band with as many holes and the same conductivity or Seebeck coefficient. Those are of the holes alone, and count the undoped crystal's own among them.", "The values without an axis are for grains of all orientations side by side.", "While one sign of carrier conducts, the coefficient depends on how the relaxation time changes with energy, and not on its length. The second set of values has scattering in proportion to the density of states, which in doped crystals missed measurements by more, nearly always falling short, and sometimes had the wrong sign.", "Doping only moves the Fermi level in the static crystal's bands, which is crude at 10²¹ per cm³. Phonon drag and polarons are left out, and whether the crystal can be so doped or so heated isn't calculated."], "caution": "Some of these results are doubtful; see the notes after them.", "values": {"net_doping_per_cm3": [1e+18, 1e+19, 1e+20, 1e+21], "seebeck_coefficient_microvolt_per_K": {"300 K": [-39, 145, 105, 41], "600 K": [-56, -7, 162, 81], "900 K": [-53, -33, 126, 115]}, "seebeck_coefficient_with_scattering_by_density_of_states_microvolt_per_K": {"300 K": [-124, -10, 46, 11], "600 K": [-116, -111, 21, 22], "900 K": [-108, -108, -64, 30]}, "seebeck_coefficient_by_axis_microvolt_per_K": {"a": {"300 K": [-46, 152, 110, 39], "600 K": [-60, -10, 164, 79], "900 K": [-57, -38, 124, 113]}, "c": {"300 K": [-27, 133, 96, 44], "600 K": [-48, -2, 157, 87], "900 K": [-43, -24, 132, 120]}}, "conductivity_over_relaxation_time_1e18_per_ohm_m_s": {"300 K": [0.56, 0.73, 4.5, 35], "600 K": [2.3, 2.2, 4.5, 34], "900 K": [4.9, 4.8, 5.6, 33]}, "conductivity_over_relaxation_time_by_axis_1e18_per_ohm_m_s": {"a": {"300 K": [0.53, 0.68, 4.6, 36], "600 K": [2.4, 2.2, 4.6, 35], "900 K": [5.1, 4.9, 5.7, 33]}, "c": {"300 K": [0.63, 0.83, 4.3, 35], "600 K": [2.3, 2.2, 4.3, 34], "900 K": [4.6, 4.5, 5.3, 32]}}, "undoped_seebeck_coefficient_microvolt_per_K": {"300 K": -67, "600 K": -61, "900 K": -55}, "undoped_seebeck_coefficient_with_scattering_by_density_of_states_microvolt_per_K": {"300 K": -130, "600 K": -117, "900 K": -108}, "undoped_seebeck_coefficient_by_axis_microvolt_per_K": {"a": {"300 K": -75, "600 K": -66, "900 K": -59}, "c": {"300 K": -52, "600 K": -53, "900 K": -45}}, "undoped_conductivity_over_relaxation_time_1e18_per_ohm_m_s": {"300 K": 0.59, "600 K": 2.4, "900 K": 5.0}, "undoped_conductivity_over_relaxation_time_by_axis_1e18_per_ohm_m_s": {"a": {"300 K": 0.56, "600 K": 2.4, "900 K": 5.1}, "c": {"300 K": 0.65, "600 K": 2.3, "900 K": 4.6}}, "undoped_carriers_of_each_sign_per_cm3": {"300 K": 3.1e+18, "600 K": 1.5e+19, "900 K": 3.5e+19}, "fermi_level_below_the_valence_band_top_eV": {"300 K": [-0.03, 0.0, 0.1, 0.33], "600 K": [-0.05, -0.04, 0.06, 0.32], "900 K": [-0.08, -0.07, 0.02, 0.29]}, "conductivity_mass_in_electron_masses": {"300 K": [0.48, 0.5, 0.62, 0.8], "600 K": [0.62, 0.62, 0.67, 0.82], "900 K": [0.7, 0.7, 0.73, 0.86]}, "seebeck_mass_in_electron_masses": {"300 K": [0.65, 0.67, 0.83, 1.4], "600 K": [0.86, 0.87, 0.96, 1.4], "900 K": [1.1, 1.1, 1.1, 1.4]}, "highest_power_factor_over_relaxation_time_1e10_W_per_m_K2_s": {"300 K": 5.8, "600 K": 23, "900 K": 43}, "doping_at_that_power_factor_per_cm3": {"300 K": 1e+21, "600 K": 1e+21, "900 K": 1e+21}, "seebeck_coefficient_at_that_power_factor_microvolt_per_K": {"300 K": 41, "600 K": 81, "900 K": 115}, "with_a_coefficient_of_at_least_100_microvolt_per_K": {"highest_power_factor_over_relaxation_time_1e10_W_per_m_K2_s": {"300 K": 5.1, "600 K": 21}, "doping_at_that_power_factor_per_cm3": {"300 K": 1e+20, "600 K": 6e+20}, "seebeck_coefficient_at_that_power_factor_microvolt_per_K": {"300 K": 101, "600 K": 101}}, "gap_of_these_bands_eV": 0.04}, "structure": {"cell": {"a": 6.055, "c": 6.008}, "sites": [["Zn", "2e", 0.5, 0, 0], ["Sn", "1b", 0.5, 0.5, 0.5], ["Te", "4n", 0.2241, 0.2241, 0.257]], "relaxed_in": "r²SCAN+rVV10", "starting_structure": "a calculated one from the Alexandria database"}, "ground_state": {"method": "r²SCAN+rVV10", "program": "dft", "energy_above_hull_meV_per_atom": 30, "magnetic_order": "none"}, "notes_on_the_results": {"notes": ["The undoped crystal's own electrons and holes change the coefficient by 10 μV/K or more up to 10¹⁹ per cm³ at 300 K, up to 10²⁰ at 600 K and up to 10²⁰ at 900 K, and the second set's often at heavier doping and lower temperature too. Those values, of which some even have their sign reversed, hang on the gap, and on giving electrons and holes the same relaxation time. r²SCAN usually makes a gap too narrow. HSE06 gives these bands a gap of 0.19 eV.", "The bands have a gap of 0.04 eV, against a gap or overlap of under 0.05 eV without spin–orbit coupling. A narrow gap or an overlap can change much with the method, and these results with it.", "Within 0.3 eV of their top, the valence bands have maxima at a point near k = (0.05, 0.03, 0) (one valley, in one spin–orbit branch), at a point near k = (0.05, 0.03, 0) (one valley, in one spin–orbit branch, 0.02 eV lower) and at Γ (one valley, 0.15 eV lower). Here k is in the reciprocal axes of the conventional cell. Valleys with a barrier of under 15 meV between them count as one. Where the coupling parts the spins, a valley that is named for a point may lie beside it.", "If the real crystal has a gap, even HSE06 may leave it too narrow or closed, since the structure was relaxed without one, which can move the bonds that set it.", "The highest power factor is sought among the dopings of 10¹⁷ to 10²¹ per cm³ that give the coefficient the carriers' own sign, and leave the Fermi level within 0.5 eV of the gap. At 300, 600 and 900 K it is still rising at one of those limits. At 300 and 600 K its coefficient is under 100 μV/K in size, so the carriers' own conduction of heat would leave a poor thermoelectric.", "The remaining notes are on the crystal's structure and ground state.", "The ground state's bands, in r²SCAN+rVV10, touch or overlap only slightly, and that functional can close a real gap."]}, "run_times": {"this_property": ["r²SCAN single point, 2 runs (7 atoms): 8 s (48 k-points) and 23 s (392 k-points) on 4 vCPUs (Intel Xeon).", "r²SCAN single point with band energies, 2 runs (7 atoms, 200 k-points): 12 s (bands at 3 k-points) and 35 s (bands at 113 k-points) on 4 vCPUs (Intel Xeon).", "r²SCAN single point with band energies (7 atoms, 200 k-points, bands at 333 k-points): 13 s on 16 vCPUs (Intel Xeon).", "r²SCAN+SOC single point with band energies, 4 runs (7 atoms, 250 k-points): from 10 s (bands at 30 k-points) to 49 s (bands at 119 k-points) on 16 vCPUs, summing to 94 s.", "BoltzTraP2, band interpolation and Boltzmann transport (7 atoms, 10 bands, 247 irreducible k-points): 8 s on 4 vCPUs (Intel Xeon).", "BoltzTraP2, band interpolation and search for valleys (7 atoms, 10 bands, 247 irreducible k-points): 7 s on 4 vCPUs (Intel Xeon).", "Together these used 35 vCPU-minutes."]}}